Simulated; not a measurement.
{"material": "amorphous Si₉₄Ti₆ oxide", "family": "silicate, aluminate and oxynitride glasses", "design": {"Al": 0, "Mg": 0, "Sr": 0, "La": 0, "Y": 0, "Sc": 0, "Ta": 0, "Ti": 6, "nitrogen": 0}, "nominal_atomic_percent": {"Si": 31.33, "Ti": 2.0, "O": 66.67}, "method": "A learned potential (a NEP fitted to r²SCAN) cooled 16 melts of about 399 atoms from 4116 K at 7 K/ps in LAMMPS. Anions were kept from pairing in the melts, and any percentage of N in the name is of the anions. The densities and neighbours are the potential's, at 300 K, over the 16 that stayed amorphous. The mean coordination counts the anions around a cation, which lie within 2.1 Å of Si and 2.55 Å of Ti. The neighbours are counted in the same way. The rest are means over small cells, which the potential quenched faster. r²SCAN in the DFT code relaxed the atoms without spin, in a cell whose volume the potential had set, and HSE06 was run on the result. A gap lies between a cell's highest filled and lowest empty levels at Γ, so tail and defect states count. The formation energy is from the elements' crystals and O₂ and N₂ molecules, with no correction. The quench is many orders of magnitude faster than any real melt's, and the glass has no hydrogen or pores, so a deposited film may be denser or lighter. This composition may crystallise or unmix when it is really melted.", "check_against_measurements": {"summary": "This method's density was compared with 56 measurements on bulk silicate, aluminate and oxynitride glasses, of which 23 were new after the potential's last refit. It was 4% low on average and 11% low at worst, in the only glass with Ta, and a change between two glasses was off by 3.7% (root mean square). Only one glass had Ti, and every one with nitrogen also had Mg, Sr, Sc, Y or La. The number density is the same quantity over the known mean mass, so it has the same errors. No deposited film was compared, and nor was any gap, formation energy or coordination number.", "properties": {"density": {"bar": "met", "least_change_taken_as_resolved": "8%"}, "number density": {"bar": "met", "least_change_taken_as_resolved": "8%"}}}, "density_g_per_cm3": {"mean": 2.211, "standard_error": 0.012}, "atoms_per_nm3": {"mean": 65.199, "standard_error": 0.353}, "mean_coordination": {"mean": 4.006, "standard_error": 0.002}, "formation_energy_ev_per_atom": {"mean": -2.93, "standard_error": 0.005}, "r2scan_gap_ev": {"mean": 4.208, "standard_error": 0.191}, "hse06_gap_ev": {"mean": 5.576, "standard_error": 0.193}, "each_glass_density_g_per_cm3": [2.258, 2.171, 2.173, 2.159, 2.29, 2.214, 2.298, 2.247, 2.227, 2.207, 2.144, 2.266, 2.168, 2.189, 2.181, 2.187], "neighbours": {"Si": {"O": {"number": 4.001, "distance_angstrom": 1.624}}, "Ti": {"O": {"number": 4.086, "distance_angstrom": 1.835}}}, "small_cells": {"asked": 6, "relaxed": 6, "with_hse06": 6, "whose_relaxation_ended_early": 0, "with_crystalline_order": 0}, "run_times": ["a learned potential's quench at 7 K/ps in LAMMPS, 4 melts to a run, 4 runs (399 atoms): 3,126 to 3,178 s each on 4 vCPUs (Intel Xeon).", "a learned potential's quench of 6 small cells in LAMMPS (81 atoms): 184 s on 4 vCPUs (AMD EPYC).", "r²SCAN relaxation, 6 runs (81 atoms): 21 to 57 s each on 16 vCPUs (AMD EPYC).", "r²SCAN single point, 6 runs (81 atoms): 6 to 12 s each on 16 vCPUs (AMD EPYC, Intel Xeon).", "HSE06 single point, 6 runs (81 atoms): 14 to 21 s each on 16 vCPUs (AMD EPYC)."]}